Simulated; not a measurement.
{"formula": "Sr3Ag2Au4", "space_group": "C2/m", "property": "optical response and colour of a metal", "method": {"name": "r²SCAN", "program": "dft", "known_error": "In our tests on 21 metals, its reflectance near 633 nm missed the measured one by 4 percentage points in the median, but by 19 to 28 in copper, TiN and AuAl₂, and in an earlier test by 38 in VN."}, "notes": ["The spectrum is that of independent particles, without local fields or spin–orbit coupling. The free electrons' damping isn't calculated, but taken as 0.1 eV. The transitions between bands are smeared by 0.1 eV, and their lifetimes, which would smooth peaks and dips, are left out.", "A reflectance is a flat surface's at normal incidence, and the colour is that of its mirror reflection in daylight. They and ε are means over polarisations. The film is free-standing and has that mean ε, and the sunlight is AM1.5G. The sphere is far smaller than the wavelength, and a value for a range is a mean over photon energy. The dip is the lowest clear local minimum from 390 to 750 nm, and its place is only rough.", "r²SCAN puts the filled d bands of Ag and Au too high, so any transitions from them begin too low, in a true metal by some tenths of an eV.", "The lowest plasmon is taken as the first energy at which ε₁ rises through zero with an ε₂ under 2, or under 5 if that zero is sharp. The strongest peak of energy loss can lie far higher."], "values": {"unscreened_plasma_energy_of_free_electrons_eV": 4.43, "least_unscreened_plasma_energy_over_polarisations_eV": 3.37, "polarisation_of_plasmon_and_onset": "in the direction in which the crystal conducts best", "lowest_plasmon_eV": 7.19, "interband_onset_eV": null, "reflectance_percent": {"450 nm": 51, "550 nm": 56, "633 nm": 50, "650 nm": 49}, "permittivity_at_633_nm": {"ε1": -3.0, "ε2": 13}, "dip_in_reflectance": {"wavelength_nm": 690, "reflectance_percent": 48}, "interband_ε2": {"0.5 eV": 46, "0.75 eV": 22, "1 eV": 11, "1.25 eV": 9.4, "1.5 eV": 15, "2 eV": 12, "3 eV": 5.5, "5 eV": 4.4}, "plasmonic_quality_−ε1/ε2_at_633_nm": 0.24, "colour_CIELAB": {"L*": 79, "a*": -6, "b*": 3, "C*": 7}, "sunlight_absorbed_by_an_opaque_piece_percent": 42, "daylight_through_a_10_nm_film_percent": 36, "width_of_hyperbolic_range_eV": 0.0, "absorption_of_a_small_sphere_in_water_um2_per_um3": {"400 to 700 nm": 29, "700 to 1350 nm": 11}, "mean_interband_ε2_from_800_to_2500_nm": 17}, "structure": {"cell": {"a": 11.319, "b": 4.752, "c": 9.151, "beta": 111.62}, "sites": [["Sr", "2a", 0, 0, 0], ["Sr", "4i", 0.3504, 0, 0.3175], ["Ag", "4i", 0.3548, 0, 0.6892], ["Au", "4i", 0.0775, 0, 0.4096], ["Au", "4i", 0.2801, 0, 0.9422]], "relaxed_in": "r²SCAN", "starting_structure": "a calculated one from the Alexandria database"}, "ground_state": {"method": "r²SCAN", "program": "dft", "energy_above_hull_meV_per_atom": 8, "magnetic_order": "none"}, "notes_on_the_results": {"notes": ["The free electrons' plasma energy is 4.43 eV (5.0 along b, 4.8 at 32° from a and 3.4 at 53° from c). The plasmon is given for light polarised in the direction in which the crystal conducts best. That polarisation's ε₁ first rises through zero at 3.58 eV, but with an ε₂ of 4.6 that is too damped to count as a plasmon. With such a loss a zero counts only if its width is under a fifth of its energy, and this one's width is 2.71 eV. The lowest zero that is sharp, or has little loss, is the plasmon at 7.19 eV.", "Up to 8 eV, the mean ε₂ of the transitions between bands has local peaks of 15 at 1.6 eV and 5.8 at 4.3 eV. For light polarised in the direction in which the crystal conducts best, the ε₂ of the transitions between bands is already over 1 at 0.3 eV, the lowest energy that is looked at, so no onset is given. A clear window, in which it stays under 1 just above the plasmon, is looked for only where the plasmon lies under 5 eV.", "At 633 nm, by axis, ε is −10 + 17i at 26° from c, −4.1 + 15i along b and 5.2 + 6.8i at 48° from a. Depending on the polarisation, the reflectance runs from 29 to 65%, a contrast of 36 points.", "Between 0.5 and 5 eV, a small sphere of it in water absorbs with its most prominent peak at 3.00 eV, where its cross-section for each volume is 59 μm² per μm³ and ε is −2.6 + 3.9i for the polarisation that absorbs most. By 5 eV that cross-section has risen further, to 88. The sphere's plasmon needs ε₁ near −3.5 and a small ε₂.", "From 4.21 eV to 6.16 eV, ε₁ is negative for one polarisation and positive for another, and that is the widest of several such stretches. But to count as hyperbolic it has to be larger in size than ε₂ in both, and no such range is 0.05 eV wide. Within that stretch it comes nearest at 4.60 eV, where ε is −1.5 + 5.9i along b and 1.1 + 4.6i at 50° from a."]}, "run_times": {"this_property": ["r²SCAN single point with independent-particle optics (9 atoms, 288 k-points, 144-point k-mesh for the optics, 153 bands, k·p interpolation between the k-points): 1.9 min on 4 vCPUs (AMD EPYC)."]}}